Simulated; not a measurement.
{"formula": "Ba4CuInS6", "space_group": "P2_1/c", "property": "band gap under pressure", "method": {"name": "r²SCAN+rVV10, from cells of slightly less and more volume with the shape and atoms relaxed, at 0 K", "program": "dft", "known_error": "In our tests of r²SCAN on nine mostly stiff crystals without moments, the gap's dE/d ln V was on average 1.0 eV from the measured one and its dE/dP 7 meV per GPa, though a soft crystal's error per GPa can be many times that."}, "notes": ["The remaining notes are on the crystal's structure and ground state.", "r²SCAN+rVV10 puts Cu's and Ag's filled d levels too high, so such a compound's gap is typically 0.6 to 1.1 eV too narrow, and can close."], "values": {"gap_slope_with_pressure_meV_per_GPa": -59.8, "gap_slope_with_log_volume_eV": 2.29, "least_direct_gap_slope_with_log_volume_eV": 2.29, "hydrostatic_bulk_modulus_GPa": 38.3}, "structure": {"cell": {"a": 8.782, "b": 8.787, "c": 17.661, "beta": 105.22}, "sites": [["Ba", "4e", 0.0921, 0.2486, 0.4562], ["Ba", "4e", 0.2146, 0.0835, 0.711], ["Ba", "4e", 0.2597, 0.5663, 0.7834], ["Ba", "4e", 0.3914, 0.74, 0.0402], ["Cu", "4e", 0.1102, 0.6593, 0.3596], ["In", "4e", 0.4481, 0.1228, 0.1324], ["S", "4e", 0.005, 0.1864, 0.2725], ["S", "4e", 0.0921, 0.6246, 0.9287], ["S", "4e", 0.1889, -0.0012, 0.0986], ["S", "4e", 0.3227, 0.4975, 0.3999], ["S", "4e", 0.4099, 0.1236, 0.5708], ["S", "4e", 0.4812, 0.6872, 0.2263]], "relaxed_in": "r²SCAN+rVV10", "starting_structure": "a guess, made by putting other elements into another crystal's structure, and relaxing or resizing it with learned potentials"}, "ground_state": {"method": "r²SCAN+rVV10", "program": "dft", "energy_above_hull_meV_per_atom": 0, "band_gap_eV": 1.66, "magnetic_order": "none"}, "notes_on_the_results": {"notes": ["With 2% less and more volume (steps of 0.02 in ln V), and the shape and atoms relaxed, the pressure changes by +0.78 and −0.75 GPa, which is a bulk modulus of 38.3 GPa. Each 1% of volume changes a by 0.45%, b by 0.29% and c by 0.31%, and the angles too.", "The r²SCAN+rVV10 gap changes by −50 meV when squeezed and by +42 meV when stretched, so dE/d ln V is 2.29 eV and dE/dP is −59.8 meV per GPa.", "The gap stays direct, so the least direct gap has nearly the same slope."]}, "run_times": {"this_property": ["r²SCAN+rVV10 relaxation in a fixed cell, 9 runs (48 atoms, 36 k-points): from 66 s (3 steps) to 2.5 min (5 steps) on 16 vCPUs (Intel Xeon), summing to 17 min.", "r²SCAN+rVV10 single point with band energies, 3 runs (48 atoms, 12 k-points): from 57 s (bands at 32 k-points) to 73 s (bands at 34 k-points) on 16 vCPUs (Intel Xeon), summing to 3.3 min.", "Together these used 5.4 vCPU-hours."]}}